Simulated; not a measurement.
{"title": "Electromigration barriers: the Al vacancy on AuAl(001)", "crystal": {"formula": "AuAl", "structure": "space group P2_1/m", "space group": "P2_1/m (11)", "r²SCAN conventional cell's edges in Å, and its angles": [6.331, 3.42, 6.349, 90.0, 92.222, 90.0]}, "face": "An ideal cut, bare and relaxed, with no search for a reconstruction or segregation. It has Al outermost. Of this plane's 7 ideal cuts it's the lowest in r²SCAN, at the exact composition. Those cuts are all between whole layers. A face with only part of its top layer wasn't among them, and can be lower.", "method": "Plane-wave PAW DFT, in a periodic slab of 156 atoms, 9.3 Å thick, with its lowest layers held, about 15 Å of vacuum and a dipole correction, at the perfect crystal's lattice at 0 K, with no spin–orbit coupling or zero-point energy. The learned potential PET-MAD proposed the starting structures, and gives none of the values. Structures and vibrations are r²SCAN's, without spin, with 0.25 eV of Gaussian smearing and k-points about 0.19 Å⁻¹ apart. Energies are single points on an interpolated mesh that is twice as fine, extrapolated from 0.15 eV of smearing to none, each with a search for lower electronic and magnetic states at 0.31 Å⁻¹. PBEsol and RPBE take those structures, scaled to their own volumes of the crystal. The smooth cutoff's middle is 420 eV in r²SCAN and 360 eV in the others. In our usual cell, of 78 sites, the defect came too near its own image, so the whole search was repeated in this wider one. Forms or routes that had seemed lower in a narrower cell were then tried in this one by DFT, where they fitted, which gave nothing lower by over 0.03 eV (in runs that aren't listed here). The runs below include every cell's, and our tests of size began from the usual cells. The chemical potentials come from a bulk cell of 96 sites. The vibrations of form 4, form 5, the saddle of hop 2, the saddle of hop 3 and the saddle of hop 5 were run separately, in 156 minutes on an H100, and aren't among its listed runs.", "lab_check": "This method missed its lab check. The main method differed from 11 measured barriers of a metal's own adatom, on faces of Al, Cu, Ir, Rh and W, by 22% on average (9 too high), and gave no value for 1 more. Our limit for passing is 20%. Vacancies, formation energies and compounds' faces are unchecked.", "our_tests": "In r²SCAN, on pure metals, larger slabs moved 47 defects' easiest barriers on average by 5% of their mean size (0.29 eV at most, and 8 by over 10%), their formation energies by 10% (0.22 eV, and 22), and 39 activation energies by 4% (0.28 eV, and 7). Denser k-points moved barriers and activation energies by under 1% on average, and δD's prefactor by up to twofold. Compounds' faces weren't tested so. A search can miss a lower form or route. ", "about": "As this defect travels it carries 1 Al atom the other way. A migration barrier is the highest saddle of the lowest route found on which the defect advances without end, over the lowest form that has the same atoms, which needn't lie on that route. How much it carries depends on its number too, so the activation energy adds its formation energy, with atoms taken from or given to the bulk. That is an effective energy at 300 °C, with the chemical potentials that the bulk's single defects set at the exact composition. δD is its number per area in equilibrium, with its vibrations' entropy, times its diffusion coefficient and an atom's volume, on a terrace with no steps or thermal expansion. Neither δD nor the activation energy is given where it forms for under 0.15 eV in this slab, since a face with so cheap a defect wouldn't stay as it was cut. Rates are from classical harmonic transition-state theory, with the forms in equilibrium with each other, and are poor for barriers under about 0.15 eV. All methods use r²SCAN's vibrations of all the free atoms, in which any mode under 0.3 THz counts as that, but for a saddle's unstable one. Diffusion is that of a walk on the listed hops. A hop with no prefactor of its own takes that of r²SCAN's limiting one, and a form with no vibrations of its own takes the entropy of r²SCAN's lowest. The walk's count of parallel paths can be threefold off. The temperatures stand for a working chip, an accelerated test and the hottest step in making its wiring, at zero pressure. The current's force isn't calculated here. Lengths are in Å, volumes in Å³, charges in e and moments in μB. Bader charges are rough, and are left out where the program found their basins unstable. In r²SCAN the Al vacancy on (001) rests at 0 K as 2 × Al vacancy, Al on Au's site, Au on Al's site and Al adatom, which is 0.61 eV lower, and its barrier counts from there.", "search": {"about": "The potential tried hops of near atoms of either element into an empty site, and of two in a chain where one alone fell back. The defect had to stay within about 5 Å across, with at most three further misplaced atoms or empty sites, and no deeper than 1.6 Å. It sought no saddle over 7 eV. r²SCAN screened the likely hops by single points, and refined the lowest routes by climbing-image elastic bands.", "on the potential": {"forms": 24, "elastic bands": 139}, "in r²SCAN": {"single points": 42, "relaxations": 11, "elastic bands": 5}}, "supercell": [[10.2602, -12.6613, 0.0], [10.2602, 12.6613, 0.0], [0.0, 0.0, 25.0]], "top layers of the clean face, in r²SCAN": {"Al": {"mean Bader charge": 1.56}, "Au": {"mean Bader charge": -1.72}}, "forms, with energies over each method's lowest": [{"form": 1, "energy, eV": {"r²SCAN": 0.0, "PBEsol": 0.0, "RPBE": 0.0}, "in r²SCAN": {"parts": [{"part": "Al vacancy", "site's depth under the top": 0.0, "neighbours": {"Au": "1 at 1.56, 1 at 1.95", "Al": "1 at 2.06, 1 at 3.06"}, "neighbours in the perfect cell": {"Au": "2 at 2.52, 1 at 2.54", "Al": "2 at 2.88"}, "neighbours' mean Bader charges": {"Au": -1.54, "Al": 1.77}}, {"part": "Al vacancy", "site's depth under the top": 0.0, "neighbours": {"Au": "1 at 1.56, 1 at 1.95", "Al": "1 at 2.06, 1 at 3.06, 1 at 3.25"}, "neighbours in the perfect cell": {"Au": "2 at 2.52, 1 at 2.54", "Al": "2 at 2.88"}, "neighbours' mean Bader charges": {"Au": -1.54, "Al": 1.76}}, {"part": "Al on Au's site", "site's depth under the top": 1.0, "neighbours": {"Au": "2 at 2.62, 2 at 2.65, 1 at 2.75", "Al": "2 at 2.92, 1 at 3.27"}, "Bader charge": 1.59}, {"part": "Au on Al's site", "site's depth under the top": 2.1, "neighbours": {"Al": "1 at 2.44, 2 at 2.59, 1 at 2.75", "Au": "2 at 2.77"}, "Bader charge": -1.56}, {"part": "Al adatom", "height over the top": -0.58, "straight beneath": "Al, 4.7 down", "neighbours": {"Au": "1 at 2.44, 1 at 2.51, 2 at 2.69", "Al": "2 at 2.90"}, "Bader charge": 1.73}], "the parts' distances from each other, from an antisite's lattice site": [3.42, 2.52, 2.88, 3.25, 2.52, 2.88, 3.25, 2.77, 4.29, 2.32], "other atoms far off any site, with that distance": [["Al", 1.57], ["Al", 1.57], ["Au", 1.42], ["Au", 1.42], ["Au", 1.39], ["Al", 1.29], ["Au", 1.29], ["Au", 1.29], ["Al", 1.29], ["Al", 1.28], ["Al", 1.28], ["Au", 1.18], ["Au", 1.18], ["Au", 1.11], ["Au", 1.11], ["Al", 0.94], ["Al", 0.78], ["Al", 0.77], ["Al", 0.63], ["Al", 0.63]], "structure": {"elements, in order": "Al36Au24Al47Au48", "positions": [[11.1152, -9.4835, 6.5], [2.565, 0.2073, 7.4038], [11.1152, -7.0304, 9.6818], [4.2751, 3.1778, 6.5], [5.9851, 0.2073, 7.4038], [14.5353, -7.0304, 9.6818], [7.6951, -3.1529, 6.5], [9.4052, -6.1234, 7.4038], [7.6951, -0.6998, 9.6818], [7.6951, 3.1778, 6.5], [9.4052, 0.2073, 7.4038], [7.6951, 5.6309, 9.6818], [17.9553, -3.1529, 6.5], [9.4052, 6.538, 7.4038], [17.9553, -0.6998, 9.6818], [11.1152, -3.1529, 6.5], [12.8252, -6.1234, 7.4038], [11.1152, -0.6998, 9.6818], [11.1152, 3.1778, 6.5], [12.8252, 0.2073, 7.4038], [11.1152, 5.6309, 9.6818], [11.1152, 9.5085, 6.5], [12.8252, 6.538, 7.4038], [0.855, -0.6998, 9.6818], [14.5353, -3.1529, 6.5], [5.9851, 6.538, 7.4038], [14.5353, -0.6998, 9.6818], [14.5353, 3.1778, 6.5], [16.2453, 0.2073, 7.4038], [14.5353, 5.6309, 9.6818], [4.2751, -3.1529, 6.5], [5.9851, -6.1234, 7.4038], [4.2751, -0.6998, 9.6818], [7.6951, -9.4835, 6.5], [19.6654, 0.2073, 7.4038], [7.6951, -7.0304, 9.6818], [12.8252, -8.5402, 8.4193], [11.1152, -10.9442, 8.6662], [5.9851, 4.1211, 8.4193], [4.2751, 1.7171, 8.6662], [9.4052, -2.2096, 8.4193], [7.6951, -4.6136, 8.6662], [9.4052, 4.1211, 8.4193], [7.6951, 1.7171, 8.6662], [9.4052, 10.4518, 8.4193], [7.6951, 8.0478, 8.6662], [12.8252, -2.2096, 8.4193], [11.1152, -4.6136, 8.6662], [12.8252, 4.1211, 8.4193], [11.1152, 1.7171, 8.6662], [2.565, -2.2096, 8.4193], [11.1152, 8.0478, 8.6662], [16.2453, -2.2096, 8.4193], [14.5353, -4.6136, 8.6662], [16.2453, 4.1211, 8.4193], [14.5353, 1.7171, 8.6662], [5.9851, -2.2096, 8.4193], [4.2751, -4.6136, 8.6662], [9.4052, -8.5402, 8.4193], [17.9553, 1.7171, 8.6662], [2.565, 2.5338, 10.5903], [11.1024, -9.341, 12.8168], [2.5654, 0.2953, 13.8212], [6.0397, 2.5475, 10.6159], [4.2881, 3.3205, 12.8162], [6.24, -0.0802, 13.631], [12.8262, -9.3909, 15.1792], [9.409, -3.7784, 10.5968], [7.7415, -2.9351, 12.8771], [10.5033, -5.6857, 14.3108], [6.6523, 0.4641, 16.3227], [9.3834, 2.6405, 10.5703], [7.6563, 3.3834, 12.8597], [8.7387, 1.2284, 14.3968], [7.2192, 5.4676, 15.2805], [9.3654, 8.8358, 10.5782], [17.9093, -2.9346, 12.8772], [9.3842, 6.7848, 13.8723], [18.9989, 0.465, 16.323], [12.8254, -3.8373, 10.5847], [11.1426, -3.0247, 12.7737], [12.8267, -4.2364, 15.2523], [10.7248, -0.5749, 15.3404], [12.8255, 2.4946, 10.589], [11.1178, 3.3797, 12.7981], [12.8251, 0.561, 13.5668], [11.2022, 5.6896, 15.833], [12.8249, 8.9188, 10.6115], [11.1184, 9.698, 12.873], [12.822, 6.5019, 13.5968], [0.713, -0.8401, 15.8812], [16.2415, -3.7783, 10.5968], [14.5081, -3.0251, 12.7737], [4.8896, 6.9757, 14.3109], [14.9252, -0.5733, 15.3402], [16.2666, 2.6418, 10.5707], [14.5309, 3.3809, 12.8], [16.9106, 1.2319, 14.3982], [14.4469, 5.6855, 15.8264], [6.0241, -3.8265, 10.5783], [4.2712, -2.9627, 12.8721], [6.0076, -5.8766, 13.8729], [4.4179, -0.8407, 15.8815], [9.3504, -10.1141, 10.6159], [7.7342, -9.277, 12.8585], [19.4103, -0.0776, 13.6309], [8.1733, -7.1936, 15.2803], [0.8271, 0.9641, 11.7258], [12.8251, -7.7903, 11.7242], [12.8266, -6.6557, 14.9384], [10.8467, -11.1186, 14.819], [4.3029, 0.9639, 11.7258], [5.9725, 4.9183, 11.7506], [4.8798, 4.4984, 15.0905], [4.5452, 1.5421, 14.8183], [7.7207, -5.3462, 11.7481], [9.4422, -1.4312, 11.7184], [8.2975, -1.1845, 15.0962], [8.0985, -4.7275, 14.7267], [7.8384, 0.9937, 11.8473], [9.3779, 4.9759, 11.7468], [9.4113, 4.2727, 14.7554], [7.0597, 2.8124, 15.3998], [7.6695, 7.3153, 11.7482], [9.3912, 11.1981, 11.5415], [9.4133, 10.0367, 14.8446], [7.2933, 7.934, 14.7265], [11.0861, -5.3844, 11.7737], [12.8256, -1.394, 11.6487], [12.8257, -1.7941, 14.6523], [10.347, -3.1921, 15.1696], [11.032, 0.9998, 11.6821], [12.825, 4.8982, 11.5584], [12.8209, 4.088, 14.7859], [11.1116, 1.8701, 14.9026], [11.0906, 7.3315, 11.7413], [2.5646, -1.3847, 11.7346], [2.5655, -2.1631, 14.8939], [11.3289, 8.0361, 14.9688], [14.5648, -5.3848, 11.7738], [16.2081, -1.431, 11.7184], [17.3528, -1.1812, 15.0962], [15.3055, -3.1909, 15.1688], [14.619, 1.0005, 11.6828], [16.2709, 4.9768, 11.7479], [16.2417, 4.2712, 14.7543], [14.5363, 1.8722, 14.9036], [14.5584, 7.3314, 11.7421], [5.9994, -1.4638, 11.5409], [5.9759, -2.6268, 14.8443], [4.06, -4.6277, 14.9649], [17.8112, 0.9942, 11.8473], [9.4188, -7.7428, 11.7501], [10.5128, -8.1623, 15.0913], [18.5929, 2.8133, 15.3999]]}}}, {"form": 2, "energy, eV": {"r²SCAN": 0.61, "PBEsol": 0.2, "RPBE": 0.42}, "in r²SCAN": {"parts": [{"part": "Al vacancy", "site's depth under the top": 0.0}], "other atoms far off any site, with that distance": [["Al", 0.77]]}}, {"form": 3, "energy, eV": {"r²SCAN": 0.61, "PBEsol": 0.23, "RPBE": 0.44}, "in r²SCAN": {"parts": [{"part": "Al vacancy", "site's depth under the top": 0.0}]}}, {"form": 4, "energy, eV": {"r²SCAN": 0.64, "PBEsol": 0.35, "RPBE": 0.35}, "in r²SCAN": {"parts": [{"part": "Al vacancy", "site's depth under the top": 0.0}, {"part": "Al on Au's site", "site's depth under the top": 1.0}, {"part": "Au on Al's site", "site's depth under the top": 0.0}], "the parts' distances from each other, from an antisite's lattice site": [2.52, 3.42, 2.52], "other atoms far off any site, with that distance": [["Al", 1.03], ["Au", 0.89], ["Au", 0.83], ["Al", 0.83], ["Al", 0.82], ["Au", 0.79], ["Au", 0.78], ["Au", 0.77], ["Au", 0.69]], "its vibrations' entropy over form 1's, in k": 5.2}}, {"form": 5, "energy, eV": {"r²SCAN": 0.65, "PBEsol": 0.28, "RPBE": 0.43}, "in r²SCAN": {"parts": [{"part": "Al vacancy", "site's depth under the top": 0.0}, {"part": "Al on Au's site", "site's depth under the top": 1.0}, {"part": "Au on Al's site", "site's depth under the top": 0.0}], "the parts' distances from each other, from an antisite's lattice site": [2.52, 3.42, 2.52], "other atoms far off any site, with that distance": [["Al", 1.08], ["Al"], ["Au", 0.81], ["Au", 0.61]], "its vibrations' entropy over form 1's, in k": 5.6}}], "hops, with energies likewise": [{"hop": 1, "from form": 2, "to form": 3, "moves": ["Al goes 0.81 Å"], "saddle, eV": {"r²SCAN": 0.63, "PBEsol": 0.23, "RPBE": 0.45}}, {"hop": 2, "from form": 5, "to form": 5, "moves": ["Au goes 2.33 Å, from Al's site to Al's site", "Al goes 1.52 Å", "Au swings aside and back", "Al swings aside and back", "Al goes 0.93 Å, from off the sites to Al's site"], "saddle, eV": {"r²SCAN": 0.69, "PBEsol": 0.47, "RPBE": 0.4}, "r²SCAN Vineyard prefactor from form 1, THz": 230.0}, {"hop": 3, "from form": 4, "to form": 4, "moves": ["Au goes 2.04 Å"], "saddle, eV": {"r²SCAN": 0.69, "PBEsol": 0.47, "RPBE": 0.4}, "r²SCAN Vineyard prefactor from form 1, THz": 230.0}, {"hop": 4, "from form": 5, "to form": 2, "moves": ["Al goes 1.94 Å, from off the sites to Al's site", "Au goes 1.63 Å, from Al's site to Au's site"], "saddle, eV": {"PBEsol": 0.41, "RPBE": 0.63}, "r²SCAN Vineyard prefactor from form 1, THz": 47.0}, {"hop": 5, "from form": 4, "to form": 3, "moves": ["Al goes 2.37 Å, from Au's site to Al's site", "Au goes 2.26 Å, from off the sites to Au's site", "Al goes 1.2 Å, from off the sites to Al's site"], "saddle, eV": {"r²SCAN": 0.98, "PBEsol": 0.61, "RPBE": 0.74}, "r²SCAN Vineyard prefactor from form 1, THz": 9700.0}], "directions": {"along [010]": {"the hops in one period of r²SCAN's route, each in some orientation and sense": [4, 1, 1, 4, 2], "limiting hop": {"r²SCAN": 4, "PBEsol": 2, "RPBE": 4}, "migration barrier, eV": {"PBEsol": 0.47, "RPBE": 0.63}, "form 1 isn't on this route, whose barrier from its own lowest form is, in eV": {"r²SCAN": 0.25, "PBEsol": 0.27, "RPBE": 0.21}, "doubts": ["Some of these results are doubtful; see the notes after them."], "limiting saddle, in r²SCAN": {"moving atoms": [{"element": "Al", "off the straight line": 0.08, "neighbours": {"Au": "1 at 2.42, 1 at 2.46, 1 at 2.85", "Al": "1 at 2.98, 1 at 3.00, 1 at 3.16"}, "Bader charge": 1.43}, {"element": "Au", "off the straight line": 0.3, "neighbours": {"Al": "1 at 2.42, 1 at 2.57, 1 at 2.67, 1 at 2.69", "Au": "1 at 2.75, 1 at 2.91"}, "Bader charge": -1.58}], "structure": {"elements, in order": "Al36Au24Al47Au48", "positions": [[11.1152, -9.4835, 6.5], [2.565, 0.2073, 7.4038], [11.1152, -7.0304, 9.6818], [4.2751, 3.1778, 6.5], [5.9851, 0.2073, 7.4038], [14.5353, -7.0304, 9.6818], [7.6951, -3.1529, 6.5], [9.4052, -6.1234, 7.4038], [7.6951, -0.6998, 9.6818], [7.6951, 3.1778, 6.5], [9.4052, 0.2073, 7.4038], [7.6951, 5.6309, 9.6818], [17.9553, -3.1529, 6.5], [9.4052, 6.538, 7.4038], [17.9553, -0.6998, 9.6818], [11.1152, -3.1529, 6.5], [12.8252, -6.1234, 7.4038], [11.1152, -0.6998, 9.6818], [11.1152, 3.1778, 6.5], [12.8252, 0.2073, 7.4038], [11.1152, 5.6309, 9.6818], [11.1152, 9.5085, 6.5], [12.8252, 6.538, 7.4038], [0.855, -0.6998, 9.6818], [14.5353, -3.1529, 6.5], [5.9851, 6.538, 7.4038], [14.5353, -0.6998, 9.6818], [14.5353, 3.1778, 6.5], [16.2453, 0.2073, 7.4038], [14.5353, 5.6309, 9.6818], [4.2751, -3.1529, 6.5], [5.9851, -6.1234, 7.4038], [4.2751, -0.6998, 9.6818], [7.6951, -9.4835, 6.5], [19.6654, 0.2073, 7.4038], [7.6951, -7.0304, 9.6818], [12.8252, -8.5402, 8.4193], [11.1152, -10.9442, 8.6662], [5.9851, 4.1211, 8.4193], [4.2751, 1.7171, 8.6662], [9.4052, -2.2096, 8.4193], [7.6951, -4.6136, 8.6662], [9.4052, 4.1211, 8.4193], [7.6951, 1.7171, 8.6662], [9.4052, 10.4518, 8.4193], [7.6951, 8.0478, 8.6662], [12.8252, -2.2096, 8.4193], [11.1152, -4.6136, 8.6662], [12.8252, 4.1211, 8.4193], [11.1152, 1.7171, 8.6662], [2.565, -2.2096, 8.4193], [11.1152, 8.0478, 8.6662], [16.2453, -2.2096, 8.4193], [14.5353, -4.6136, 8.6662], [16.2453, 4.1211, 8.4193], [14.5353, 1.7171, 8.6662], [5.9851, -2.2096, 8.4193], [4.2751, -4.6136, 8.6662], [9.4052, -8.5402, 8.4193], [17.9553, 1.7171, 8.6662], [2.5507, 2.6415, 10.5823], [11.0606, -9.3028, 12.8556], [2.5986, 0.3115, 13.7046], [6.0197, 2.581, 10.5793], [4.306, 3.3627, 12.7979], [6.0146, 1.0991, 13.7029], [14.1786, -7.9041, 15.6084], [9.3901, -3.8126, 10.6025], [7.6714, -2.9966, 12.8766], [9.8757, -6.4736, 13.9812], [7.4003, -0.5218, 15.6411], [9.4545, 2.6531, 10.5914], [7.8158, 3.3779, 12.8877], [9.4041, 0.2452, 13.703], [7.7383, 5.5156, 15.6535], [9.3731, 9.0485, 10.6319], [17.9521, -2.9818, 12.912], [9.5562, 6.7864, 13.8865], [18.1425, -0.6193, 15.6322], [12.8175, -3.7709, 10.5891], [11.095, -2.9356, 12.8209], [12.7987, -5.8921, 13.8995], [11.1086, -0.7371, 15.7704], [12.8172, 2.5394, 10.5626], [11.188, 3.3266, 12.8682], [12.8459, 0.2722, 13.7181], [11.4059, 5.8224, 15.977], [12.8234, 8.9268, 10.6115], [11.1056, 9.7244, 12.9345], [12.8212, 6.5771, 13.5748], [0.5873, -0.6784, 15.4836], [16.2673, -3.8244, 10.6016], [14.5843, -2.9834, 12.8466], [5.7154, 6.3401, 13.8089], [14.5473, -0.6714, 15.8592], [16.2001, 2.665, 10.5887], [14.4685, 3.3307, 12.8669], [16.1803, 0.1905, 13.677], [14.2794, 5.8075, 15.9561], [6.0007, -3.6436, 10.6086], [4.3051, -2.9443, 12.9164], [5.8857, -5.8736, 13.8768], [4.5886, -0.6194, 15.4621], [9.3776, -10.0622, 10.5974], [7.5919, -9.2834, 12.8897], [19.5921, 1.0187, 13.6944], [7.6812, -7.162, 15.6362], [0.8765, 1.0172, 11.695], [12.8226, -7.7295, 11.8233], [11.832, -7.9806, 15.039], [11.3485, -10.8544, 15.0733], [4.2596, 1.0157, 11.6753], [6.0538, 4.9445, 11.6412], [6.0543, 3.8923, 14.7545], [3.9881, 1.9619, 15.0614], [7.6186, -5.3237, 11.7243], [9.3716, -1.4291, 11.6505], [9.2089, -2.1187, 14.8654], [8.0549, -4.832, 14.7495], [7.7699, 1.0278, 11.6948], [9.4728, 4.9703, 11.7989], [9.719, 4.2347, 14.9352], [8.067, 1.8737, 15.0951], [7.7669, 7.337, 11.7537], [9.3843, 11.3567, 11.9394], [9.2989, 10.0727, 15.0069], [7.4419, 7.8803, 14.823], [11.1298, -5.3571, 11.7399], [12.8452, -1.4193, 11.676], [12.876, -2.243, 14.8334], [10.96, -4.3496, 14.8637], [11.1117, 0.9753, 11.7173], [12.8258, 4.9251, 11.5682], [12.827, 4.0542, 14.805], [11.1173, 1.6719, 14.9356], [11.0616, 7.3911, 11.699], [2.5658, -1.3908, 11.6655], [2.6031, -2.0675, 14.7802], [11.3792, 8.1554, 15.0271], [14.5071, -5.3632, 11.7177], [16.2703, -1.4387, 11.6162], [16.3096, -2.1896, 14.8686], [14.6416, -4.5112, 14.889], [14.5401, 0.9882, 11.7026], [16.1885, 4.9722, 11.7995], [15.963, 4.224, 14.9168], [14.5369, 1.6948, 14.959], [14.5763, 7.3795, 11.7037], [6.001, -1.3193, 11.8638], [6.1182, -2.603, 14.9629], [4.0474, -4.5282, 15.003], [17.8681, 1.0315, 11.6866], [9.354, -7.6981, 11.6925], [9.2551, -8.9156, 14.8237], [17.5372, 1.7793, 15.0832]]}}, "notes_on_the_results": {"doubts": ["Hop 5's Vineyard prefactor from form 1 is 9700 THz, about a hundredfold or more from our hops' median. We haven't tested whether the harmonic approximation holds there, so the rates or diffusion that rest on it, in r²SCAN and RPBE, may be far off."]}}, "across [010]": "The search found no route that advances without end."}, "in a cell of 78 sites, which isn't used": {"effective formation energy, eV": {"r²SCAN": 0.09, "PBEsol": 0.01, "RPBE": -0.02}, "migration barrier, eV": {"along [010]": {"PBEsol": 0.6, "RPBE": 0.29}}}, "in a cell of 104 sites, which isn't used": {"effective formation energy, eV": {"r²SCAN": -0.2, "PBEsol": -0.01, "RPBE": -0.21}, "migration barrier, eV": {}}, "for reference, copper's vacancy on (111), calculated alike": {"migration barrier, eV": {"r²SCAN": 0.74, "PBEsol": 0.75, "RPBE": 0.63}, "activation energy, with its formation, eV": {"r²SCAN": 1.61, "PBEsol": 1.68, "RPBE": 1.35}}, "doubts": ["No wider cell was run, for its cost.", "In r²SCAN the Al vacancy on (001) forms for under 0.15 eV, so in equilibrium this face wouldn't stay as it was cut.", "In r²SCAN the Au vacancy on (001) forms for under 0.15 eV, so in equilibrium this face wouldn't stay as it was cut.", "Some of these results are doubtful; see the notes after them."], "notes_on_the_results": {"doubts": ["On the potential it also had a lower form that was too wide, deep or tangled to be followed.", "Its lowest form, or one on its route, disturbs atoms half a cell apart, and so feels its own image. A larger cell could change its energies by more than in our tests. ", "From r²SCAN with 104 sites to r²SCAN with the 156 that are used, its effective formation energy goes from -0.20 to -0.49 eV. That may come from the cell, or from a form or route that one search missed.", "In r²SCAN the Al adatom on (001) forms for under 0.15 eV, so in equilibrium this face wouldn't stay as it was cut."]}, "run_times": ["r²SCAN relaxation of the crystal, and its stresses in each functional, in the DFT code (8 atoms): 270 s on 16 vCPUs (AMD EPYC).", "r²SCAN relaxation of the clean face in the DFT code (13 atoms): 11 s on 16 vCPUs (AMD EPYC).", "r²SCAN relaxation, 26 runs (77 to 156 atoms): 11 to 24 s each on one H100.", "r²SCAN single point, with a search for lower electronic states, in the DFT code, 26 runs (77 to 156 atoms): 23 to 85 s each on one H100.", "PBEsol single point, with a search for lower electronic states, in the DFT code, 23 runs (77 to 156 atoms): 15 to 26 s each on one H100.", "RPBE single point, with a search for lower electronic states, in the DFT code, 27 runs (77 to 156 atoms): 14 to 27 s each on one H100.", "r²SCAN vibrations in the DFT code, 3 runs (78 to 156 atoms): 40 to 116 s each on one H100.", "search for forms and paths on a learned potential, 3 runs (77 to 155 atoms): 1,443 to 5,957 s each on 16 vCPUs (AMD EPYC).", "r²SCAN single points on proposed structures in the DFT code, 10 runs (77 to 155 atoms): 11 to 33 s each on one H100.", "r²SCAN climbing-image elastic band in the DFT code, 16 runs (77 to 155 atoms): 31 to 126 s each on one H100.", "r²SCAN single point, with a search for lower electronic states, in the DFT code, 4 runs (77 to 103 atoms): 468 to 1,421 s each on 16 vCPUs (Intel Xeon, Intel Xeon 6975P-C).", "PBEsol single point, with a search for lower electronic states, in the DFT code, 7 runs (77 to 103 atoms): 104 to 634 s each on 16 vCPUs (AMD EPYC, Intel Xeon, Intel Xeon Platinum 8488C).", "RPBE single point, with a search for lower electronic states, in the DFT code, 3 runs (77 atoms): 188 to 294 s each on 16 vCPUs (AMD EPYC 9755, Intel Xeon, Intel Xeon 6975P-C).", "r²SCAN vibrations, for some of the atoms, in the DFT code, 19 runs (77 to 155 atoms): 78 to 329 s each on one H100.", "r²SCAN single points on proposed structures in the DFT code, 5 runs (155 atoms): 433 to 919 s each on 16 vCPUs (AMD EPYC, Intel Xeon).", "r²SCAN relaxation (155 atoms): 506 s on 16 vCPUs (Intel Xeon).", "search for forms and paths on a learned potential (155 atoms): 5,535 s on 32 vCPUs (AMD EPYC)."]}